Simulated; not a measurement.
{"formula": "BaSrMgCl6", "space_group": "P-31c", "property": "band gap", "method": {"name": "HSE06, without phonons or spin–orbit coupling, but for the values that name the coupling", "program": "dft"}, "values": {"band_gap_eV": 6.72, "gap_type": "direct", "valence_top_at": "Γ", "conduction_bottom_at": "Γ", "least_direct_gap_eV": 6.72, "band_gap_with_spin_orbit_eV": 6.71}, "structure": {"cell": {"a": 7.034, "c": 12.682}, "sites": [["Ba", "2b", 0, 0, 0], ["Sr", "2c", "1/3", "2/3", 0.25], ["Mg", "2d", "2/3", "1/3", 0.25], ["Cl", "12i", 0.0384, 0.3798, 0.6347]], "relaxed_in": "r²SCAN+rVV10", "starting_structure": "a calculated one from the Alexandria database"}, "ground_state": {"method": "r²SCAN+rVV10", "program": "dft", "energy_above_hull_meV_per_atom": 82, "band_gap_eV": 5.95, "magnetic_order": "none"}, "notes_on_the_results": {"notes": ["The gap with spin–orbit coupling is HSE06's, less the 0.01 eV that the coupling takes from the gap in r²SCAN on this structure."], "on_the_method": {"known_error": "In our tests on 19 halides to which it gave over 6 eV, HSE06 was 2 eV narrower than the measured gap on average."}}, "run_times": {"this_property": ["HSE06 single point with band energies (18 atoms, 12 k-points, bands at 2 k-points): 19 s on 16 vCPUs (Intel Xeon).", "r²SCAN single point, 2 runs (18 atoms): 11 s (32 k-points) and 17 s (75 k-points) on 4 vCPUs (Intel Xeon).", "r²SCAN single point with band energies (18 atoms, 32 k-points, bands at 24 k-points): 10 s on 16 vCPUs (Intel Xeon).", "r²SCAN single point with band energies (18 atoms, 32 k-points, bands at 15 k-points): 18 s on 4 vCPUs (Intel Xeon).", "r²SCAN+SOC single point with band energies (18 atoms, 32 k-points, with a search for the band edges over many further k-points): 25 s on 16 vCPUs (Intel Xeon).", "Together these used 17 vCPU-minutes.", "Of these, the runs added for a study of the band edges with spin–orbit coupling (methods run: r²SCAN, r²SCAN+SOC) used 12 vCPU-minutes.", "A calculation may also rest on runs that weren't added for it."]}}